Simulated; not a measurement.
{"formula": "Ag2CrO4", "space_group": "Pnma", "property": "the gap in a hybrid that is tuned to an exact condition in this crystal", "method": {"name": "an optimally tuned hybrid, starting from the crystal as relaxed in r²SCAN", "program": "Our DFT code; Quantum ESPRESSO 7.5 and the patched development version 8.0dev_s227 for the tuning; Wannier90 4.0.3", "run_in": "an optimally tuned hybrid with spin–orbit coupling", "in_general": "It is a PBE-based variant of Wing et al.'s hybrid (arXiv:2012.03278). Exact exchange has a share 1/ε∞ at long range. At short range it is tuned until removing an electron from a valence Wannier function costs its level's depth. Elements beyond Ni bring spin–orbit coupling. On 16 simple solids' measured cells, ours missed measured gaps by 0.13 eV on average, 0.4 at worst, allowing for omitted zero-point motion. Quantum ESPRESSO gives the energies, Wannier90 the function, pydefect the images' term and our DFT code the bands. Our own scripts find the share and the function's level and spread, and take spin–orbit coupling and off-mesh edges from a simpler hybrid.", "caveats": ["With r²SCAN's permittivity in place of a hybrid's, this version's gaps lay 0.1 eV under the published method's on average in 16 solids, and 0.3 eV under at most."]}, "notes": ["The crystal as relaxed in r²SCAN was calculated, with no atom moved, in a hybrid based on PBE whose share of exact exchange changes smoothly with the distance between electrons, from one value to another, and is half-way at 1.3 Å. That distance, set by a range parameter of 0.2 per bohr, is held fixed. Quantum ESPRESSO and Wannier90 tuned the share, and our DFT code gave the bands."], "caution": "Some of these results are doubtful; see the notes after them.", "values": {"band_gap_by_the_optimally_tuned_hybrid_in_eV": 3.26, "excess_of_the_least_direct_gap_over_the_band_gap_by_the_optimally_tuned_hybrid_in_eV": 0.08, "tuned_share_of_exact_exchange_at_short_range_in_%": 37.3, "spread_of_the_Wannier_function_that_it's_tuned_on_in_Å²": 1.0}, "structure": {"cell": {"a": 10.028, "b": 6.942, "c": 5.51}, "sites": [["Ag", "4a", 0, 0, 0], ["Ag", "4c", 0.1355, 0.25, 0.5086], ["Cr", "4c", 0.3176, 0.25, 0.0223], ["O", "4c", 0.1534, 0.25, 0.0782], ["O", "4c", 0.3496, 0.25, 0.729], ["O", "8d", 0.1152, 0.5566, 0.6482]], "relaxed_in": "r²SCAN", "starting_structure": "a measured one from the Crystallography Open Database"}, "notes_on_the_results": {"notes": ["At long range the share is 16.0%, the inverse of the electronic permittivity, which by perturbation theory in r²SCAN is 6.24, the mean of the principal values 5.95, 6.26 and 6.51.", "The share at short range was tuned on a Wannier function of the topmost isolated valence bands (22 per formula unit). Of the functions nearest to Ag, which make up 54% of the levels near the valence top, it had the highest mean level in a first trial. Its centre is at Ag, and its spread is 1.00 Å². The functions nearest to O make up 46%, and tuning on one of them could move the gap by a few tenths of an eV or more.", "In exact theory, taking an electron out of the highest filled level costs just that level's depth. A solid's bands are too spread out to show whether a hybrid obeys this, so it is asked of the function. In a cell of 56 atoms, with 0.36 eV added for the hole's periodic images, taking the electron out cost 0.53 eV more than the depth at a share of 26%, and 0.13 eV less than the depth at a share of 40%. A straight line through those gives the tuned share, 37.3%. An error of a tenth in the images' term would move that by 0.8 points.", "Band gap in the tuned hybrid, with spin–orbit coupling: 3.26 eV, indirect, from Γ to the zone-boundary point k = (0, 0.5, 0.5). The least direct gap is 3.34 eV, at a point near k = (0, 0, 0.33). Without the coupling the band gap is 3.29 eV. The change that the coupling makes was found on a coarser k-mesh. Here k is in the reciprocal axes of the conventional cell."]}, "run_times": {"this_calculation": ["Our DFT code, r²SCAN DFPT permittivity and Born charges with their ground state (28 atoms, 54 k-points, further k-points of its own for the field's response): 85 s on 16 vCPUs (AMD EPYC).", "pydefect, image-charge correction: 2 s on 4 vCPUs (AMD EPYC).", "Our DFT code, PBE-based global hybrid single point with band energies, 2 runs (28 atoms, bands at 7 k-points): 1.8 min (12 k-points) and 13 min (54 k-points) on 16 vCPUs.", "Our DFT code, range-separated hybrid single point, 2 runs (28 atoms): 51 s (12 k-points) and 3.8 min (54 k-points) on 16 vCPUs (AMD EPYC).", "Our DFT code, r²SCAN+SOC single point with band energies (28 atoms, 18 k-points, with a search for the band edges over many further k-points): 26 s on 16 vCPUs (Intel Xeon).", "Our DFT code, PBE-based global hybrid+SOC single point with band energies (28 atoms, 12 k-points, bands at 2 k-points): 17 min on 8 vCPUs (AMD EPYC)."]}}